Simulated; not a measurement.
{"formula": "ZnSO4", "space_group": "Pnma", "property": "point defect", "of": {"defect": "Zn vacancy"}, "method": {"name": "r²SCAN supercell at one k-point, searched from several starting structures in PBEsol, corrected for its size, and set against HSE06's band edges", "program": "VASP 6.6.1, with our DFT code for the band edges and the permittivity, and pydefect 0.10.1 for the correction", "known_error": "This sort of defect wasn't checked systematically, but donors' levels deeper than 0.1 eV were 0.4 eV from measured ones on average, and anion vacancies' 0.6 eV, and localised holes were up to 0.8 eV too deep; formation energies were 0.5 eV off for Schottky and Frenkel pairs, nearly all in halides, and a like calculation of neutral oxygen vacancies was 0.8 eV off."}, "notes": ["At a charge of 0 or above, the vacancy's holes can bond the anions around it in many ways. So further starting structures brought those anions together, or moved one towards the empty site. The most promising new structures, if any, were also relaxed in r²SCAN, and count where it finds them clearly lower. A still lower one isn't ruled out.", "The remaining notes are on the crystal's structure and ground state.", "The gap in r²SCAN is typically 20 to 30% too narrow, by our tests."], "caution": "Some of these results are doubtful; see the notes after them.", "structure": {"cell": {"a": 8.615, "b": 6.678, "c": 4.763}, "sites": [["Zn", "4a", 0, 0, 0], ["S", "4c", 0.1785, 0.25, 0.4709], ["O", "4c", 0.1261, 0.25, 0.7676], ["O", "4c", 0.353, 0.25, 0.453], ["O", "8d", 0.125, 0.0663, 0.3331]], "relaxed_in": "r²SCAN", "starting_structure": "a measured one from the Crystallography Open Database"}, "values": {"host_band_gap_eV": 6.23, "stable_charges": null, "transition_levels": [{"charges": "0/-1", "above_valence_band_eV": null, "below_conduction_band_eV": null}, {"charges": "-1/-2", "above_valence_band_eV": 1.93, "below_conduction_band_eV": 4.3, "kind": "hole localised at the defect"}], "formation_energy_with_fermi_level_at_valence_band_top_eV": {"+2": 2.44, "0": null, "-1": 3.84, "-2": 5.77}, "formation_energy_with_fermi_level_in_mid_gap_eV": -0.47, "growth_for_these_energies": {"favours_the_defect": "most", "chemical_potentials_from_elements_at_0_K_eV": {"Zn": -3.3}, "in_equilibrium_with": ["O₂ gas at 1000 K and 1 bar", "solid ZnS₂O₇ (structure by analogy)"]}, "opposite_growth": {"chemical_potentials_from_elements_at_0_K_eV": {"Zn": -1.42}, "in_equilibrium_with": ["solid ZnO from the Materials Project", "solid ZnS from the Materials Project"], "adds_to_formation_energy_eV": 1.89}, "unpaired_electrons": {"-1": 1, "-2": 0}, "capture_of_a_carrier": {"charge_before": -1, "captures": "electron", "zero_phonon_line_eV": 4.3, "relaxation_energy_eV": 1.95, "mean_phonon_energy_meV": 86, "huang_rhys_factor": null, "classical_barrier_to_nonradiative_capture_eV": 0.71, "emission_peak_if_radiative_eV": 2.35, "emission_width_at_300_K_eV": 1.0}}, "ground_state": {"method": "r²SCAN", "program": "our DFT code", "energy_above_hull_meV_per_atom": 0, "magnetic_order": "none"}, "notes_on_the_results": {"notes": ["By its imaginary polar vibration the perfect crystal would distort at 0 K, and these numbers are for the undistorted form.", "Charges from +2 to −2 were calculated, in a supercell of 96 atoms whose images lie 10.9 Å apart. There, at one mean-value k-point, away from Γ, VASP relaxed 40 defect structures with PBEsol, and then, with r²SCAN, the best at each charge that the defect held. A relaxation stops, often at its first step in the second functional, once it is predicted to gain under 4 meV more in the first or 8 meV in the second, and that gain is counted. One that runs out of steps may have up to 50 meV left. The size correction (after Kumagai and Oba) uses a static permittivity taken as 9 to 59 by axis. In our DFT code's perturbation theory with r²SCAN a polar vibration is imaginary, at 43i cm⁻¹, so the crystal has no static permittivity of its own, and that vibration is taken as real and very soft.", "Aligned by the mean electrostatic potential, HSE06's valence-band top lies 0.92 eV below r²SCAN's, and its conduction-band bottom 0.50 eV above r²SCAN's, whose gap is 4.81 eV with the supercell's settings. Unless it is said below, a deep level stays put while those edges move, so its depth changes by that edge's shift.", "At the level (−1/−2) the hole is localised on a single O (one with 1 S neighbour). Its energy is taken from the orbital that it empties, in the distorted cell with that orbital filled, since r²SCAN would spread it out, and moves with the valence-band top from r²SCAN to HSE06.", "At a charge of −2, its 6 nearest O (at first 1.97 to 2.28 Å away) move about 0.1 Å outwards. At a charge of +2, one O atom nearby moves 1.1 Å, and then has 1 O at 1.48 Å and 1 S at 1.68 Å, while 7 other O atoms move 0.6 to 1.0 Å, and 4 atoms have between them formed 2 O–O bonds of 1.48 Å. At a charge of −1 the defect has the localised hole. 67% of its orbital is on one O, with 24% on another O nearby. The first O's bond to S, of 1.42 Å, lengthens by 0.08 Å. Farther out, two Zn at 3.15 to 4.43 Å move most, by 0.38 Å outwards.", "At a charge of 0 it or the atoms near it can rearrange, but the best such structure that was found misses being stable by 0.51 eV where it comes nearest: one O atom nearby moves 1.1 Å, and then has 1 O at 1.48 Å and 1 S at 1.66 Å, while 3 other O atoms move 0.6 to 0.7 Å.", "At a charge of −1 the defect can capture an electron from the conduction-band bottom, which frees 4.30 eV. The atoms then move, by 5.5 amu^½ Å in mass-weighted distance, and give 1.95 eV to phonons, so the emission peaks at 2.35 eV. Of that relaxation, 0.59 eV is the correction for the cell's size, mostly for the ions' polarisation beyond it. The motion and its forces are only those within the cell. By the forces that set off that motion, the phonons' mean energy is 86 meV, and so the Huang–Rhys factor is 23. That makes the band 0.97 eV wide at half its height in the cold, and 1.00 eV at 300 K. The two states' parabolas cross 0.71 eV up, which is the classical barrier to capture without light. Any error in HSE06's gap passes into these energies. Stiff modes rule the phonons' mean energy, and far softer ones the atoms' motion, so that Huang–Rhys factor can't be trusted. The electron is taken from its band's edge, though by this method it first traps itself in this crystal, by 0.81 eV, which would lower the zero-phonon line by as much. In our tests in GaN, this method's emission peaks were 0.15 to 0.9 eV too low.", "These further numbers aren't settled. A state at a charge of +1 isn't counted, since this method can't put a further, loosely held hole on the same footing as the trapped first one. If it is counted, then by r²SCAN's own states, at +2, +1, 0, −1 and −2, without the trapped one, (+2/0) lies 0.72 eV above the valence-band top, (0/−2) lies 0.94 eV above the valence-band top, the metastable (0/−1) lies 1.70 eV above the valence-band top and the metastable (+2/+1) lies 1.77 eV above the valence-band top. A carrier in a wide orbital is counted from its band edge there, and moves with it from r²SCAN to HSE06. The energy of so spread a hole depends on the cell. At its one k-point, the perfect crystal's highest filled level lies 0.09 eV below the valence-band top.", "By this method a hole also traps itself in the perfect crystal, by 0.97 eV, so no more than the rest of its depth binds it to the defect. Whether a charge more positive than 0 is stable isn't known, since that turns on an energy that this method can't give.", "These numbers aren't settled, and are only for information. The charges that came out stable are +2, −1 and −2. With the Fermi level at the valence-band top, the formation energy came out at 3.74 eV or less at a charge of 0. A bound isn't a run's energy, but that of the next charge with a weakly bound carrier added. Counted from the valence-band top, the runs put the level (+2/−1) at 0.47 eV.", "O₂ is taken as no richer than at 1000 K and 1 bar, and all else is at 0 K. With the Fermi level less than 3.35 eV below the conduction-band bottom its energy is below zero, so it would form until it had pushed the Fermi level back.", "Only the nearest neighbours are listed, so longer bonds may be left out. HSE06 often makes so wide a gap too narrow, by a few tenths of an eV or, in the widest, by over 2 eV, so levels may lie further from one edge or both than is given, and one just inside the true gap may be missed. The edges' error also passes into the formation energies of charged states, and of those with a shallow or localised carrier.", "Another form of this crystal is 2 meV per atom lower, so this one may be unstable to a distortion that this supercell can't hold."]}, "run_times": {"this_property": ["Our DFT code, r²SCAN single point (24 atoms, 36 k-points): 9 s on 4 vCPUs (Intel Xeon 6975P-C).", "Our DFT code, HSE06 single point (24 atoms, 24 k-points): 26 s on 16 vCPUs (AMD EPYC).", "Our DFT code, r²SCAN single point with band energies (24 atoms, 90 k-points, bands at 4 k-points): 14 s on 4 vCPUs (Intel Xeon).", "Our DFT code, r²SCAN DFPT Γ-point phonons, permittivity and Born charges with their ground state (24 atoms, 36 k-points, further k-points of its own for the field's response): 46 s on 16 vCPUs (AMD EPYC).", "pydefect, finite-size charge corrections, 40 runs: 2 to 5 s each on 4 vCPUs, summing to 1.9 min.", "Its runs, timed or not, include those on the perfect crystal, and any on an element, but not those behind its hull of competing phases."]}}